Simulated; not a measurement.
{"formula": "RbFeNbSe3", "space_group": "P2_1/m", "property": "refractive index and optical absorption", "method": {"name": "r²SCAN by independent particles, moved to HSE06's gap, without excitons, local fields, phonons or spin–orbit coupling", "program": "dft", "known_error": "We have no test on magnets, and in our tests on 54 other crystals with direct gaps over 1.2 eV, it missed the refractive index measured below the gap by 3% on average."}, "notes": ["In a magnet one shift for all transitions is crude, and those within an ion's own shell, which colour many such crystals, are missing.", "HSE06 can open a false gap in a magnetic chalcogenide, pnictide or intermetallic compound of V, Cr, Fe, Co or Ni that is really a metal, or make a real gap far too wide: in one of our tests three times the measured one.", "The onsets share the error of HSE06's gap. In our tests on 44 magnetic insulators of 3d metals, HSE06 missed the measured gap, mostly an edge of absorption, by 0.7 eV on average, and was usually too wide.", "The remaining notes are on the crystal's structure and ground state.", "r²SCAN's large moments can open a gap in a chalcogenide or pnictide of Fe, Co or Ni that is really a metal, as FeSe is, though a real gap may also be over twice as wide.", "r²SCAN can choose the wrong magnetic order, or give one to a crystal that really has none.", "r²SCAN puts the magnetic metals Cr, Fe and Co too low in energy beside many of their compounds, so this crystal's energy above the hull may be too high."], "caution": "The crystal's structure or ground state is in some doubt; see the notes after the results.", "structure": {"cell": {"a": 8.971, "b": 3.721, "c": 9.904, "beta": 116.37}, "sites": [["Rb", "2e", 0.0078, 0.25, 0.2574], ["Fe", "2e", 0.52, 0.25, 0.6043], ["Nb", "2e", 0.4735, 0.25, 0.1776], ["Se", "2e", 0.3398, 0.25, 0.8695], ["Se", "2e", 0.6874, 0.25, 0.4586], ["Se", "2e", 0.7458, 0.25, 0.8551]], "relaxed_in": "r²SCAN", "starting_structure": "a calculated one from the Open Quantum Materials Database"}, "values": {"refractive_index_at_long_wavelengths": 3.47, "electronic_permittivity": 12.0, "refractive_index_at_589_nm": 2.85, "refractive_index_at_589_nm_by_polarisation": {"along b": 2.76, "at 8° from a": 2.84, "nearly perpendicular to the ab plane": 2.97}, "birefringence_at_long_wavelengths": 1.357, "birefringence_at_589_nm": 0.208, "abbe_number": null, "onset_of_direct_absorption_at_1_per_μm_eV": 0.74, "onset_above_band_gap_eV": 0.06, "onset_of_direct_absorption_at_10_per_μm_eV": 0.78, "direct_absorption_at_589_nm_per_μm": 17, "efficiency_of_an_ideal_solar_cell_0.5_μm_thick_by_direct_absorption_percent": 21.6}, "ground_state": {"method": "r²SCAN", "program": "dft", "energy_above_hull_meV_per_atom": 40, "magnetic_order": "antiferromagnetic", "kind_of_order_is_decided_in_this_method": false}, "notes_on_the_results": {"notes": ["Every transition is moved up by 0.28 eV, which makes the least direct gap 0.74 eV, as in HSE06. The band gap in HSE06 is 0.68 eV, and without phonons nothing is absorbed between the two.", "The transition across r²SCAN's least direct gap is weak: its Kane energy 2|p|²/m is 0.20 eV, as a mean over polarisations. The first transition at that point whose mean Kane energy is 1 eV or more lies 2.09 eV higher. But absorption is strong just above that gap, so the transition across the least direct gap doesn't describe the edge.", "Some polarisation reaches 1 per μm at 0.74 eV, and at 1.01 eV all of them do, a spread of 0.26 eV. The first polarisation lies at 3° from c and the last perpendicular to the bc plane, 89° apart.", "Up to 8 eV, the mean ε₂, smoothed by 0.1 eV, has 5 peaks, of which the lowest in energy and the most prominent are 6.6 at 0.8 eV, 7.8 at 1.5 eV, 7.3 at 3.1 eV and 7.5 at 5.7 eV.", "Light of 589 nm lies above the direct gap, so the index there is the real part of a complex one, which we haven't tested and which can change fast with the wavelength. The mean index doesn't rise from 656 nm to 486, where it is 2.93 and 2.92, so it has no Abbe number.", "Sunlight (AM1.5G) offers 61.1 mA/cm² above the band gap of 0.68 eV, of which a film 500 nm thick on a mirror, with no reflection at its front, absorbs 58.0 by direct transitions. With only the radiative loss of a perfect absorber with that gap, a film's efficiency would be 21.6%.", "The remaining notes are on the crystal's structure and ground state.", "The magnetic order is undecided, since the lowest states are too close to rank with confidence.", "The gap depends on the order: in r²SCAN and on the same k-points, another state, with a net moment of 2.0 μB per formula unit, has a gap that is 0.13 eV narrower."]}, "run_times": {"this_property": ["HSE06 single point with band energies, 3 runs (24 atoms, 18 k-points, spin-polarised): from 2.4 min (bands at 7 k-points) to 3.4 min (bands at 9 k-points) on 32 vCPUs (Intel Xeon), summing to 8.8 min.", "PBEsol+U single point, 5 runs (24 atoms, 6 k-points, spin-polarised): 25 to 35 s each on 4 vCPUs (Intel Xeon), summing to 2.4 min.", "PBEsol+U search for the lowest filling of the orbitals (24 atoms, 6 k-points, spin-polarised, light settings): 12 min on 4 vCPUs (Intel Xeon).", "r²SCAN single point with independent-particle optics (24 atoms, 72 k-points, 320 bands, k·p interpolation between the k-points, spin-polarised): 4.8 min on 16 vCPUs (Intel Xeon).", "r²SCAN single point with independent-particle optics (24 atoms, 72 k-points, 1 k-point for the optics, 70 empty bands, spin-polarised): 3.2 min on 16 vCPUs (Intel Xeon).", "Together these used 7.8 vCPU-hours."]}}